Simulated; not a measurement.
{"formula": "FeGa5", "space_group": "I4/mcm", "property": "surface energy and work function", "of": {"face": "(1 1 0)", "terminations": ["Ga, with FeGa at 0.88 Å beneath it as cut", "2 Ga, with Ga at 1.37 Å beneath it as cut"]}, "method": {"name": "r²SCAN on a slab", "program": "dft", "known_error": "In our r²SCAN tests on four faces of Fe and Ni, work functions were 0.25 to 1.0 eV too low, and Fe's mean surface energy matched measurement; other magnets' are untested."}, "notes": ["The slab was started in the crystal's magnetic order, and no other was tried at the face.", "The surface stress is rough: in our test on one face of a metal, it went from 0.8 to 1.9 N/m with the mesh and the thickness.", "The moments are sizes, for each element's outermost atoms, however deep those lie. Each is within a sphere whose radius is about 0.4 of its atom's shortest bond, so a change in that bond at the face changes the value by that alone.", "The cut breaks 23.4 Ga–Ga (2.73 to 2.78 Å) and 9.3 Fe–Ga (2.60 Å) bonds per nm², for the two new faces together.", "The slab's two sides differ, so its energy and stress are their means, and any pair of numbers is in the order of the terminations.", "The slab is bare and stoichiometric. A learned potential (PET-OMat) chose its cut and starting positions, from which r²SCAN relaxed it, with its middle held. A reconstruction may have been missed, and no other thickness was tried.", "The remaining notes are on the crystal's structure and ground state.", "r²SCAN puts the magnetic metals Cr, Fe and Co too low in energy beside many of their compounds, so one that has been made can seem unstable, most of all where that element is among its competing phases.", "r²SCAN can give a metal moments that are too large, or that the real one lacks, and can choose the wrong order."], "structure": {"cell": {"a": 6.342, "c": 9.541}, "sites": [["Fe", "4a", 0, 0, 0.25], ["Ga", "4c", 0, 0, 0], ["Ga", "16l", 0.1523, 0.6523, 0.1458]], "relaxed_in": "r²SCAN", "starting_structure": "a guess, made by putting other elements into another crystal's structure, and relaxing or resizing it with learned potentials", "slab": {"atoms": 36, "thickness_A": 13.5, "surface_cell": {"a": 6.55, "b": 6.55, "gamma": 93.5}}}, "values": {"mean_surface_energy_J_per_m2": 0.84, "work_function_eV": [4.24, 4.5], "mean_tensile_surface_stress_averaged_over_directions_N_per_m": 1.0, "outer_atoms_move_out_from_slab_middle_A": [{"Ga": -0.19}, {"Ga": -0.04}], "moment_within_spheres_of_topmost_atoms_μB": [{"Fe": 2.13}, {"Fe": 1.82}], "their_moment_within_spheres_in_the_crystal_μB": [{"Fe": 1.78}, {"Fe": 1.78}]}, "ground_state": {"method": "r²SCAN", "program": "dft", "energy_above_hull_meV_per_atom": 57, "magnetic_order": "ferromagnetic"}, "notes_on_the_results": {"notes": ["Another cut of this face gives 0.84 J/m²."]}, "run_times": {"this_property": ["The learned potential PET-OMat, first guess at the structure, which DFT may not use (12 atoms): 6 s on 4 vCPUs (AMD EPYC).", "The learned potential PET-OMat, screening and relaxations of candidate slabs, 3 runs (at most 96 atoms): from 85 s (1 face) to 6.4 min (12 faces) on 16 vCPUs, summing to 9.5 min.", "r²SCAN relaxation in a fixed cell, 6 runs (spin-polarised, cell with vacuum): from 80 s (24 atoms, 36 k-points, 6 steps) to 18 min (72 atoms, 18 k-points, 15 steps) on 16 vCPUs, summing to 40 min.", "r²SCAN single point, 11 runs (spin-polarised): from 64 s (36 atoms, 81 k-points, cell with vacuum) to 9.2 min (72 atoms, 45 k-points, cell with vacuum) on 16 vCPUs, summing to 42 min.", "Together these used 24 vCPU-hours.", "These runs were for 6 cuts of its faces together."]}}